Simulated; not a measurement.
{"guest": "As", "face": "TiN(100)", "about": "As in place of N, from the face inwards. That bears on whether it gathers at the face of a growing film of TiN, or is buried in it.", "method": "Plane-wave PAW DFT in VASP 6.6.1, with its usual datasets at 450 eV. rev-vdW-DF2 made the structures, from the proposals of the learned potential PET-MAD. RPBE, BEEF-vdW and r²SCAN+rVV10 are single points on those, with all lengths scaled to each one's own lattice. The face is an ideal one, in a small cell with no other defect, and energies are electronic unless they say otherwise. The slab is Ti48N48, 10.6 Å thick with its lowest 32 atoms held, in a cell of 0.72 nm² by 24.1 Å. Its k-mesh is 3×3 for structures and 4×4 shifted for energies, which are extrapolated from a Gaussian smearing of 0.2 eV, and have a dipole correction. The slab's runs have no spin, and each state was tested for a magnet from one start in rev-vdW-DF2. Against rev-vdW-DF2's, lengths are +1.1% in RPBE, +0.6% in BEEF-vdW, +0.0% in r²SCAN+rVV10. The guest is counted from AsH3 less 3/2 H2, in the gas, and the atom that it replaces from NH3 less 3/2 H2, in the gas, which needn't be in equilibrium with this compound.", "search": "One N atom was replaced in each of 3 of its planes. At each site, PET-MAD relaxed 32 starts up to 1.5 Å off the site, and DFT the lowest one or two that stayed within 2.4 Å of it and left the other atoms on theirs. Any structure in which whole planes of the film had slid was set aside, even if lower, since these values are for the unfaulted film. The guest may be lower between the atoms, on top of the face, or where a neighbour has filled the site, none of which is sought here, and nor is any barrier.", "known_errors": ["Our check against measurements, mostly quoted ones, had only lone atoms in pure metals, with no halogen and only two on a lattice site. It added the interstitials' zero-point energies. For the deepest H's energy against the enthalpy of solution in the bulk, in 14 cases (H), rev-vdW-DF2 was off by a mean 0.11 eV (24% of their mean size), and by 21% in the changes between them, which met our mark. The first figure is 42% in RPBE, 52% in BEEF-vdW and 23% in r²SCAN+rVV10. For the face's state against the deepest, beside the enthalpy of segregation, in 15 cases (C, S, Si and H), rev-vdW-DF2 was off by a mean 0.29 eV (23% of their mean size), and by 56% in the changes between them, which missed our mark. The first figure is 25% in RPBE, 25% in BEEF-vdW and 30% in r²SCAN+rVV10. Those on a lattice site were off by 0.70 eV (50%) and 0.75 eV (79%), against measurements that we had marked beforehand as weak.", "In random samples, the differences between a case's states and tops moved by a mean 0.01 eV (1% of their mean size) and at most 0.10 eV, in 174 cases, with two more k-points each way in rev-vdW-DF2. Lone atoms' formation energies then moved by a mean 0.01 eV (1% of their mean size) and at most 0.14 eV, in 171 cases. The Bader charges' grid wasn't tested.", "Our DFT code, a second code with its own datasets, differed on the energies between states and tops by a mean 0.02 eV (1% of their mean size) and at most 0.14 eV, in 122 cases, and in r²SCAN+rVV10 by a mean 0.02 eV (1% of their mean size) and at most 0.15 eV, in 122 cases. It didn't repeat the formation energies.", "On lattice sites, a larger slab moved those differences in rev-vdW-DF2 by a mean 0.11 eV (13% of their mean size) and at most 0.53 eV, in 18 cases, and the formation energies by a mean 0.09 eV (5% of their mean size) and at most 0.59 eV, in 20 cases.", "Between the atoms, a larger slab moved those differences in rev-vdW-DF2 by a mean 0.08 eV (4% of their mean size) and at most 0.37 eV, in 9 cases, and the formation energies by a mean 0.05 eV (4% of their mean size) and at most 0.20 eV, in 9 cases.", "With three times the starts, on the same potential, 1 of 119 states and 1 of 15 tops were new or over 0.05 eV lower."], "sites": [{"site_under_the_outermost_atoms_Å": 0.0, "the_guest_lies": "beside or over the vacancy, rather than in it", "formation_energy_eV": {"rev-vdW-DF2": -0.55, "RPBE": -0.74, "BEEF-vdW": -0.67, "r²SCAN+rVV10": -0.61, "range": "0.19 eV, 30% of their mean size", "signs": "agree"}, "energy_over_that_at_4.3_Å_eV": {"rev-vdW-DF2": -5.33, "RPBE": -5.19, "BEEF-vdW": -5.22, "r²SCAN+rVV10": -5.59, "range": "0.40 eV, 8% of their mean size", "signs": "agree"}, "in_rev-vdW-DF2": {"move_off_the_site_Å": 1.26, "height_over_the_clean_face's_outermost_atoms_Å": 1.26, "nearest_neighbours_Å": {"Ti": [2.61, 2.61, 2.61, 2.61]}, "bader_charge_e": -1.19, "largest_move_of_a_film_atom_Å": 0.13, "it_and_its_neighbours_Å": "As 0.00 0.00 1.26; Ti 2.23 0.00 -0.11; Ti 0.00 2.23 -0.11; Ti 0.00 -2.23 -0.11; Ti -2.23 0.00 -0.11"}}, {"site_under_the_outermost_atoms_Å": 2.1, "the_guest_lies": "in the site", "formation_energy_eV": {"rev-vdW-DF2": 4.64, "RPBE": 4.39, "BEEF-vdW": 4.45, "r²SCAN+rVV10": 4.84, "range": "0.45 eV, 10% of their mean size", "signs": "agree"}, "energy_over_that_at_4.3_Å_eV": {"signs": "agree"}, "in_rev-vdW-DF2": {"move_off_the_site_Å": 0.19, "height_over_the_clean_face's_outermost_atoms_Å": -1.96, "nearest_neighbours_Å": {"Ti": [2.29, 2.32, 2.32, 2.32, 2.32, 2.44]}, "bader_charge_e": -1.07, "largest_move_of_a_film_atom_Å": 0.5, "it_and_its_neighbours_Å": "As 0.00 0.00 -1.96; Ti 0.00 0.00 0.33; Ti -2.30 0.00 -2.19; Ti 2.30 0.00 -2.19; Ti 0.00 -2.30 -2.19; Ti 0.00 2.30 -2.19; Ti 0.00 0.00 -4.39"}}, {"site_under_the_outermost_atoms_Å": 4.3, "the_guest_lies": "in the site", "formation_energy_eV": {"rev-vdW-DF2": 4.78, "RPBE": 4.45, "BEEF-vdW": 4.55, "r²SCAN+rVV10": 4.98, "range": "0.53 eV, 11% of their mean size", "signs": "agree"}, "in_rev-vdW-DF2": {"move_off_the_site_Å": 0.07, "height_over_the_clean_face's_outermost_atoms_Å": -4.22, "nearest_neighbours_Å": {"Ti": [2.31, 2.31, 2.31, 2.31, 2.32, 2.33]}, "bader_charge_e": -1.11, "largest_move_of_a_film_atom_Å": 0.31, "it_and_its_neighbours_Å": "As 0.00 0.00 -4.22; Ti 0.00 2.31 -4.17; Ti 2.31 0.00 -4.17; Ti -2.31 0.00 -4.17; Ti 0.00 -2.31 -4.17; Ti 0.00 0.00 -6.55; Ti 0.00 0.00 -1.89"}}], "doubts": ["Some of these results are doubtful; see the notes after them."], "notes_on_the_results": {"doubts": ["The state at 4.3 Å may be a magnet, as its test with spin gave no usable energy."]}, "run_times": ["rev-vdW-DF2 single points on a crystal at several volumes in VASP (2 atoms): 486 s on 16 vCPUs (AMD EPYC).", "RPBE single points on a crystal at several volumes in VASP (2 atoms): 38 s on 16 vCPUs (AMD EPYC).", "BEEF-vdW single points on a crystal at several volumes in VASP (2 atoms): 399 s on 16 vCPUs (AMD EPYC).", "r²SCAN+rVV10 single points on a crystal at several volumes in VASP (2 atoms): 128 s on 16 vCPUs (AMD EPYC).", "a search with the learned potential PET-MAD, 4 runs (96 atoms): 50 to 100 s each on 16 vCPUs (AMD EPYC).", "rev-vdW-DF2 relaxation of a slab in VASP, with the learned potential PET-MAD choosing the steps, 5 runs (96 atoms): 1,801 to 4,215 s each on 16 vCPUs (AMD EPYC).", "rev-vdW-DF2 single point on a slab in VASP, with Bader's charges by critic2, 4 runs (96 atoms): 963 to 1,755 s each on 16 vCPUs (AMD EPYC).", "RPBE, BEEF-vdW and r²SCAN+rVV10 single points on a slab in VASP, 4 runs (96 atoms): 3,345 to 6,830 s each on 16 vCPUs (AMD EPYC).", "rev-vdW-DF2 test for spin in VASP, 4 runs (96 atoms): 2,717 to 23,467 s each on 16 vCPUs (AMD EPYC).", "rev-vdW-DF2 relaxation of a molecule, and its single points in four functionals, in VASP, 3 runs (2 to 4 atoms): 132 to 254 s each on 16 vCPUs (AMD EPYC, Intel Xeon)."]}